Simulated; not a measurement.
{"reaction": "[Cd(H₂O)₇]²⁺ + C₅H₇O₂⁻ ⇌ [Cd(C₅H₇O₂)(H₂O)₄]⁺ + 3 H₂O", "what": "Binding of C₅H₇O₂⁻, to give Cd(II) with 1 × acetylacetonate, at a net charge of +1", "ligand": {"name": "acetylacetonate", "as_a_neutral_molecule": "C₅H₈O₂", "SMILES_without_its_movable_protons,_and_with_its_donors_numbered": "CC(=[O:1])[CH-:3]C(C)=[O:2]"}, "about": "An equilibrium in water at 25 °C and infinite dilution, of the sort that decides what wet etches, cleans and polishes dissolve and keep in solution. A complex here has one central atom, and is given in its lowest form found, with whatever number of bound waters that has. Ions and ligands are crossed to fill series, so many of these species would really precipitate, polymerise or react further, or form too slowly to be seen, and none of that is considered.", "series": ["Binding of C₅H₇O₂⁻, to give M(II) with 1 × acetylacetonate, at a net charge of +1", "Binding of L, with a charge of −1, to give Cd(II) with 1 × L, at a net charge of +1", "Binding of C₅H₇O₂⁻, to give Cd(II) with n × acetylacetonate, at a net charge of +2 − n"], "method": {"solvent": "There are two models of the water, both inside a continuum. The fuller one gives each solute 12 explicit outer waters, beyond any that are bound to its centre. The other has no outer waters. The continuum has no hydrogen bonds, and hydrates small or highly charged ions too weakly, so without outer waters a reaction that neutralises charge is often too favourable by many powers of ten.", "structures": "The learned potential OrbMol-v2, with a cheap continuum and corrections from DFT, searched the number of bound waters, the donors, the protons' places, the shape and the conformation. The lowest forms were then relaxed in B3LYP-D4 by PySCF, in C-PCM water with SMD's radii, with def2-SVP on H to F, def2-TZVP on heavier atoms (less the main groups' f functions), and diffuse functions on N, chalcogens and halogens. They were ranked by their free energy in ωB97M-V, the main method, less 8 kJ/mol for each bound water, which is our estimate of its gain from outer waters. The lowest was given outer waters, as were any close second and any likely form with one or two more bound waters, which may last only among outer ones. The lowest of those was then taken, by that method and the potential's vibrations, or by DFT's own where those were in doubt. It's used in every method. The model with no outer waters uses the form from which that cluster was begun, which needn't be its own lowest. Except under its clusters, a species is described below as it is with no outer waters.", "outer_waters": "The learned potential searched about 250 arrangements of the outer waters on that form, and B3LYP-D4 relaxed the whole of the likeliest cluster in which the solute keeps its protons and ligands. Its vibrations are from one-sided differences of DFT's forces, less the potential's estimate of their anharmonic error. A solute X has the chemical potential of X(H₂O)₁₂, less that of (H₂O)₁₂ at a twelfth of the liquid's concentration. One minimum so stands for the liquid's many arrangements. Bound waters may come off as it relaxes, which leaves more than 12 outer ones, and those further ones are subtracted at water's own chemical potential. The solute's conformation isn't searched again among the waters, so it may keep an inner hydrogen bond that they would really open. A free ligand, or an ion with only water's ligands, usually has the mean of two or three independent searches. Any CCSD(T) value with outer waters is ωB97M-V's, plus what CCSD(T) changes in the reaction without them, in which each proton is for this counted as H₃O⁺ less H₂O. There is none if a species has another form among the waters.", "free_energies": "All methods share the terms for nuclear motion: a rigid rotor with B3LYP-D4's unscaled harmonic vibrations, from differences of its forces, with Grimme's free-rotor entropy for modes under about 100 cm⁻¹. Small imaginary wavenumbers, which waters' nearly free turns often give, count as real. The terms include the spin's multiplicity and the symmetry number, which for a complex and its clusters is that of its donors on the nearest ideal polyhedron, halved if it's chiral and its ligand isn't. A linear complex has the whole molecule's, if that is larger. Other forms, conformers and orbital degeneracy aren't counted. Solutes are at 1 mol/L, and water is the pure liquid.", "energies": "Final energies are single points by PySCF, in the def2-TZVPD basis with density fitting, in SMD's continuum of water at 25 °C, with SMD18's radii for Br and I and at least 2 Å for each metal. Elements past Kr have def2's scalar-relativistic core potentials, and there is no other relativity, no spin–orbit coupling and no counterpoise correction. The second continuum is C-PCM, with 1.2 times the van der Waals radii (1.32 Å for H, and at least 2.4 Å for metals) and no surface tensions. The values in a vacuum are on the same structures. There most ions with two or more negative charges don't bind their last electrons, which only the basis holds in.", "water": "With outer waters, a water molecule's chemical potential is the step from (H₂O)₁₂ to (H₂O)₁₃, by the means of about 16 searches of each. Without them, it's that of one molecule in the continuum, at 55.34 mol/L.", "properties": "Charges, spins and Wiberg's bond orders are of ωB97M-V's orbitals in SMD, in intrinsic atomic orbitals that are built on the free atoms' Hartree–Fock orbitals. The frontier levels are that calculation's too, where the lowest empty one is often a diffuse state, and the dipole is about the centre of mass.", "tests": "Of 464 species that were searched again with twice the starts, 13 came out over 14 kJ/mol lower with outer waters, which is 2.5 powers of ten in a constant, and 13 as much higher. The largest fall was 25 kJ/mol. Of 925 searches of outer waters on ions that had several, 1 ended over 25 kJ/mol above their middle one, or the lower of two. Such a stray is left out, but wouldn't be noticed in a complex with a ligand, which nearly always has only one. In 189 reactions with no outer waters, ωB97M-V/def2-QZVPPD was 2.9 kJ/mol from the main method on average (4.2% of their free energies' mean size). In 189 reactions with no outer waters, ωB97M-V by Psi4 was 0.9 kJ/mol from the main method on average (1.3% of their free energies' mean size).", "runs": "The runs below include those on rival forms, whose warnings needn't apply to the forms that are used."}, "results": [{"model": "with 12 outer waters", "equation": "[Cd(H₂O)₇]²⁺ + C₅H₇O₂⁻ ⇌ [Cd(C₅H₇O₂)(H₂O)₄]⁺ + 3 H₂O", "known_error": "Against 553 binding constants that were measured, or follow from measured constants, ωB97M-V's values with 12 outer waters were 2.5 powers of ten off on average (50% of their mean size), with a mean error of +1.8. The other methods' average misses were: PBE0-D3(BJ) 3.3, r²SCAN-D4 2.9, CCSD(T) 2.5 (on 131). Between like-charged cases that differ only in the ion or the ligand, the 2741 changes were off by 67% of their measured mean size, and 92% of the 1754 of a power of ten or more had the right sign. Within one oxidation state, the 2708 changes were off by 67% of their measured mean size, and 92% of the 1736 of a power of ten or more had the right sign. The check of ωB97M-V, whose marks were 2 powers of ten, 50% and 85%, was missed. For the 172 with a ligand that we class, like this one, as binding by two donors, the mean error was +2.3, with a standard deviation of 1.8. For the 137 with this case's charges, the mean error was +1.3, with a standard deviation of 2.0. For the 25 with this ion, the mean error was +1.1, with a standard deviation of 2.6. For the 27 with this ligand, the mean error was +2.8, with a standard deviation of 1.5.", "scatter": "Independent searches of one solute's outer waters scatter by about 6 kJ/mol, which here is a standard deviation of about 1.4 in the value.", "log₁₀ K of binding": {"ωB97M-V": 5.6, "PBE0-D3(BJ)": 8.0, "r²SCAN-D4": 6.0}, "agreement": "The 3 methods agree in sign, and span 2.4, or 43% of ωB97M-V's value. They share the structures and the model of the water, whose errors aren't in that spread."}, {"model": "with no outer waters", "equation": "[Cd(H₂O)₇]²⁺ + C₅H₇O₂⁻ ⇌ [Cd(C₅H₇O₂)(H₂O)₅]⁺ + 2 H₂O", "known_error": "Against 553 binding constants that were measured, or follow from measured constants, ωB97M-V's values with no outer waters were 9.3 powers of ten off on average (185% of their mean size), with a mean error of +9.3. The other methods' average misses were: PBE0-D3(BJ) 10.0, r²SCAN-D4 10.1, LC-ωPBE-D3(BJ) 10.4, CCSD(T) 9.1 (on 188). Between like-charged cases that differ only in the ion or the ligand, the 2741 changes were off by 121% of their measured mean size, and 93% of the 1754 of a power of ten or more had the right sign. Within one oxidation state, the 2708 changes were off by 120% of their measured mean size, and 93% of the 1736 of a power of ten or more had the right sign. The check of ωB97M-V, whose marks were 2 powers of ten, 50% and 85%, was missed. For the 172 with a ligand that we class, like this one, as binding by two donors, the mean error was +9.8, with a standard deviation of 4.6. For the 137 with this case's charges, the mean error was +7.7, with a standard deviation of 4.2. For the 25 with this ion, the mean error was +6.9, with a standard deviation of 4.5. For the 27 with this ligand, the mean error was +10.1, with a standard deviation of 3.0.", "log₁₀ K of binding": {"ωB97M-V": 9.2, "PBE0-D3(BJ)": 9.4, "r²SCAN-D4": 9.1, "LC-ωPBE-D3(BJ)": 9.8}, "agreement": "The 4 methods agree in sign, and span 0.7, or 8% of ωB97M-V's value. They share the structures and the model of the water, whose errors aren't in that spread.", "in_another_continuum": {"ωB97M-V in C-PCM": 14.4}}], "free_energy's_parts_kJ_per_mol": {"ωB97M-V energy in a vacuum": -854.9, "ωB97M-V SMD solvation": 799.5, "B3LYP-D4 nuclear motion, with spin and symmetry": 2.6, "total with no outer waters": -52.8, "ωB97M-V change to the model with outer waters": 20.8, "total with 12 outer waters": -32.0}, "species": [{"species": "[Cd(H₂O)₇]²⁺", "spin": "singlet", "coordination_number": 7, "shape": "capped trigonal prismatic", "bonds_to_the_centre": [{"donor": "H₂O", "B3LYP-D4_lengths_Å": [2.363, 2.377, 2.39, 2.394, 2.402, 2.414, 2.434], "ωB97M-V_bond_orders": [0.1, 0.1, 0.09, 0.09, 0.09, 0.09, 0.08]}], "ωB97M-V_charges_e": {"Cd": 1.61, "H₂O, on average": 0.06}, "most_positive_proton": {"on": "O", "ωB97M-V_charge_e": 0.429, "B3LYP-D4_bond_length_Å": 0.971}, "ωB97M-V_levels_eV": {"highest filled": -11.826, "lowest empty": 0.205}, "ωB97M-V_dipole_D": 5.0, "ωB97M-V_SMD_solvation_energy_kJ_per_mol": -905.4, "B3LYP-D4_zero_point_energy_kJ_per_mol": 440.9, "B3LYP-D4_symmetric_stretch_of_the_bonds_to_the_centre_cm⁻¹": 290, "symmetry_number": 2, "searched": {"relaxations by the learned potential": 264, "constitutions ranked by DFT": 12, "forms that DFT began to relax": 7}, "other_forms": [{"form": "[Cd(H₂O)₆]²⁺", "spin": "singlet", "shape": "octahedral", "donors": {"H₂O": 6}, "free_energy_above_it_with_no_outer_waters_kJ_per_mol": {"ωB97M-V": -4.4, "PBE0-D3(BJ)": -9.8, "r²SCAN-D4": -1.4, "LC-ωPBE-D3(BJ)": -11.4}}, {"form": "[Cd(H₂O)₅]²⁺", "spin": "singlet", "shape": "trigonal bipyramidal", "donors": {"H₂O": 5}, "free_energy_above_it_with_no_outer_waters_kJ_per_mol": {"ωB97M-V": 10.3, "PBE0-D3(BJ)": 2.7, "r²SCAN-D4": 17.3, "LC-ωPBE-D3(BJ)": -0.6}}], "forms_compared_with_outer_waters": {"about": "Each is from its own search, and as DFT left it. Their free energies are by ωB97M-V and the learned potential's vibrations, and are unsure by about 10 kJ/mol. ", "forms": [{"form": "[Cd(H₂O)₇]²⁺", "spin": "singlet", "shape": "capped trigonal prismatic", "donors": {"H₂O": 7}, "free_energy_kJ_per_mol": 0}, {"form": "[Cd(H₂O)₆]²⁺", "spin": "singlet", "shape": "octahedral", "donors": {"H₂O": 6}, "free_energy_kJ_per_mol": 0}]}, "its_clusters_with_outer_waters": [{"hydrogen_bonds_given_to_the_outer_waters": 13, "hydrogen_bonds_taken_from_them": 3, "ωB97M-V_charge_on_them_e": 0.59, "B3LYP-D4_bonds_to_the_centre_Å": {"H₂O": [2.393, 2.398, 2.408, 2.408, 2.417, 2.456, 2.457]}, "ωB97M-V_chemical_potential_less_that_with_no_outer_waters_kJ_per_mol": -9.7}, {"hydrogen_bonds_given_to_the_outer_waters": 14, "hydrogen_bonds_taken_from_them": 4, "ωB97M-V_charge_on_them_e": 0.58, "B3LYP-D4_bonds_to_the_centre_Å": {"H₂O": [2.386, 2.4, 2.403, 2.42, 2.434, 2.437, 2.493]}, "ωB97M-V_chemical_potential_less_that_with_no_outer_waters_kJ_per_mol": -15.1}]}, {"species": "C₅H₇O₂⁻", "spin": "singlet", "ωB97M-V_most_negative_donor's_charge_e": -0.73, "ωB97M-V_levels_eV": {"highest filled": -7.917, "lowest empty": 1.159}, "ωB97M-V_dipole_D": 3.38, "ωB97M-V_SMD_solvation_energy_kJ_per_mol": -252.1, "B3LYP-D4_zero_point_energy_kJ_per_mol": 285.4, "symmetry_number": 1, "searched": {"relaxations by the learned potential": 176, "constitutions ranked by DFT": 1, "forms that DFT began to relax": 3}, "its_clusters_with_outer_waters": [{"hydrogen_bonds_given_to_the_outer_waters": 0, "hydrogen_bonds_taken_from_them": 6, "ωB97M-V_charge_on_them_e": -0.41, "ωB97M-V_chemical_potential_less_that_with_no_outer_waters_kJ_per_mol": -14.3}, {"hydrogen_bonds_given_to_the_outer_waters": 0, "hydrogen_bonds_taken_from_them": 5, "ωB97M-V_charge_on_them_e": -0.37, "ωB97M-V_chemical_potential_less_that_with_no_outer_waters_kJ_per_mol": -11.1}, {"hydrogen_bonds_given_to_the_outer_waters": 0, "hydrogen_bonds_taken_from_them": 5, "ωB97M-V_charge_on_them_e": -0.37, "ωB97M-V_chemical_potential_less_that_with_no_outer_waters_kJ_per_mol": -7.1}]}, {"species": "[Cd(C₅H₇O₂)(H₂O)₅]⁺", "spin": "singlet", "coordination_number": 7, "shape": "pentagonal bipyramidal", "opposite_each_other": ["H₂O and H₂O"], "bonds_to_the_centre": [{"donor": "carbonyl O of C₅H₇O₂", "B3LYP-D4_lengths_Å": [2.321, 2.329], "ωB97M-V_bond_orders": [0.11, 0.11]}, {"donor": "H₂O", "B3LYP-D4_lengths_Å": [2.356, 2.378, 2.383, 2.486, 2.488], "ωB97M-V_bond_orders": [0.1, 0.1, 0.1, 0.07, 0.07]}], "ωB97M-V_charges_e": {"Cd": 1.59, "C₅H₇O₂": -0.79, "H₂O, on average": 0.04}, "most_positive_proton": {"on": "O", "ωB97M-V_charge_e": 0.43, "B3LYP-D4_bond_length_Å": 0.971}, "ωB97M-V_levels_eV": {"highest filled": -8.681, "lowest empty": 0.409}, "ωB97M-V_dipole_D": 6.11, "ωB97M-V_SMD_solvation_energy_kJ_per_mol": -296.5, "B3LYP-D4_zero_point_energy_kJ_per_mol": 606.9, "symmetry_number": 2, "searched": {"relaxations by the learned potential": 660, "constitutions ranked by DFT": 81, "forms that DFT began to relax": 10}, "other_forms": [{"form": "[Cd(C₅H₇O₂)(H₂O)₄]⁺", "spin": "singlet", "shape": "octahedral", "donors": {"carbonyl O of C₅H₇O₂": 2, "H₂O": 4}, "free_energy_above_it_with_no_outer_waters_kJ_per_mol": {"ωB97M-V": -19.8, "PBE0-D3(BJ)": -23.8, "r²SCAN-D4": -16.7, "LC-ωPBE-D3(BJ)": -26.8}}, {"form": "[Cd(C₅H₇O₂)(H₂O)₃]⁺", "spin": "singlet", "shape": "trigonal bipyramidal", "donors": {"carbonyl O of C₅H₇O₂": 2, "H₂O": 3}, "free_energy_above_it_with_no_outer_waters_kJ_per_mol": {"ωB97M-V": -10.0, "PBE0-D3(BJ)": -17.2, "r²SCAN-D4": -4.1, "LC-ωPBE-D3(BJ)": -21.3}}], "B3LYP-D4_harmonic_wavenumbers_cm⁻¹": "28 38 45 54 66 70 74 83 85 97 100 101 112 114 124 128 133 156 162 170 200 224 228 243 249 261 273 277 372 387 395 401 418 425 428 488 504 536 550 569 581 587 657 676 806 949 950 1024 1025 1032 1036 1217 1277 1354 1356 1385 1424 1425 1429 1445 1545 1564 1566 1571 1581 1585 1600 3031 3031 3106 3106 3150 3150 3211 3644 3655 3744 3752 3757 3813 3815 3823 3827 3835", "B3LYP-D4_atoms_Å": "Cd 0.000 0.000 0.000; C -4.013 1.159 -1.818; C -2.631 0.550 -1.796; O -1.785 1.099 -1.015; C -2.362 -0.559 -2.627; C -1.118 -1.209 -2.775; C -1.001 -2.343 -3.766; O -0.055 -0.909 -2.135; H -3.934 2.229 -2.073; H -4.685 0.664 -2.531; H -4.448 1.100 -0.807; H -3.184 -0.924 -3.243; H -0.688 -3.257 -3.233; H -0.209 -2.107 -4.495; H -1.940 -2.539 -4.301; O -1.514 -1.715 0.667; O -0.922 1.830 1.407; O 1.644 1.589 -0.570; O 1.007 -0.300 2.133; O 1.767 -1.720 -0.330; H -2.009 -1.472 1.466; H -2.190 -1.826 -0.022; H -1.348 1.511 2.218; H -1.646 1.945 0.761; H 1.376 2.480 -0.291; H 1.744 1.649 -1.534; H 0.421 -0.048 2.864; H 1.225 -1.233 2.292; H 2.657 -1.334 -0.361; H 1.494 -1.817 -1.262", "its_clusters_with_outer_waters": [{"its_form_in_this_cluster": {"form": "[Cd(C₅H₇O₂)(H₂O)₄]⁺", "spin": "singlet", "shape": "octahedral", "donors": {"carbonyl O of C₅H₇O₂": 2, "H₂O": 4}}, "hydrogen_bonds_given_to_the_outer_waters": 7, "hydrogen_bonds_taken_from_them": 4, "ωB97M-V_charge_on_them_e": 0.25, "B3LYP-D4_bonds_to_the_centre_Å": {"carbonyl O of C₅H₇O₂": [2.275, 2.294], "H₂O": [2.325, 2.338, 2.36, 2.38]}, "ωB97M-V_chemical_potential_less_that_with_no_outer_waters_kJ_per_mol": -20.6}], "the_first_cluster's_B3LYP-D4_atoms_Å": "Cd 0.000 0.000 0.000; C -3.646 2.652 -0.741; C -2.588 1.615 -1.030; O -1.941 1.186 -0.013; C -2.388 1.211 -2.366; C -1.443 0.296 -2.876; C -1.398 0.062 -4.367; O -0.594 -0.366 -2.186; H -3.159 3.554 -0.333; H -4.224 2.928 -1.631; H -4.326 2.273 0.039; H -3.040 1.678 -3.104; H -1.485 -1.018 -4.569; H -0.414 0.384 -4.748; H -2.187 0.601 -4.906; O -1.353 -1.874 0.566; O -1.505 2.625 2.247; O 0.978 1.972 -0.789; O 0.793 0.160 2.179; O 1.894 -1.388 -0.235; H -1.332 -2.082 1.534; H -2.274 -1.639 0.372; H -1.433 1.912 2.912; H -1.766 2.146 1.422; H 1.077 2.644 -0.074; H 1.855 1.825 -1.214; H 0.075 0.312 2.846; H 1.143 -0.747 2.377; H 2.662 -0.818 0.037; H 2.002 -1.503 -1.207; O -1.004 -2.381 3.229; H -1.356 -3.199 3.611; H -0.040 -2.535 3.090; O 1.861 -1.083 -2.966; H 0.897 -0.868 -2.861; H 1.935 -1.669 -3.732; O 3.237 1.195 -2.137; H 2.841 0.412 -2.582; H 3.673 1.736 -2.835; O 3.940 0.313 0.344; H 3.605 0.986 0.988; H 3.859 0.719 -0.551; O 0.860 3.678 1.364; H 0.742 4.632 1.247; H 0.008 3.340 1.749; O 4.133 -2.517 3.416; H 4.458 -3.409 3.609; H 4.731 -2.172 2.704; O 2.865 1.938 2.273; H 2.143 1.272 2.368; H 2.369 2.723 1.961; O 5.701 -1.448 1.440; H 5.115 -0.802 0.972; H 5.944 -2.102 0.767; O 1.620 -2.419 2.398; H 1.737 -2.403 1.428; H 2.532 -2.502 2.781; O -1.234 0.318 3.963; H -1.311 -0.655 3.860; H -0.887 0.471 4.874; O 4.469 2.726 -4.080; H 5.387 2.945 -3.853; H 4.038 3.587 -4.204; O -0.241 0.780 6.498; H 0.645 1.174 6.466; H -0.774 1.424 6.991"}], "run_times": ["a search by a learned potential (OrbMol-v2, with a cheap continuum), with single points by B3LYP-D4 in C-PCM water in PySCF, 3 runs (3 to 25 atoms): 18 to 315 s each on 8 vCPUs (AMD EPYC).", "relaxation of the likeliest forms by B3LYP-D4 in C-PCM water, in PySCF, 5 runs (16 to 30 atoms): 116 to 1,273 s each on 8 vCPUs (AMD EPYC, Intel Xeon).", "a search by a learned potential (OrbMol-v2, with a cheap continuum), with single points and forces by B3LYP-D4 in C-PCM water in PySCF (25 atoms): 228 s on 8 vCPUs (Intel Xeon).", "relaxation of the likeliest forms by B3LYP-D4 in C-PCM water, in PySCF, 2 runs (3 to 14 atoms): 17 to 129 s each on 4 vCPUs (AMD EPYC).", "vibrations by B3LYP-D4 in C-PCM water, in PySCF, 2 runs (3 to 14 atoms): 5 to 218 s each on 4 vCPUs (AMD EPYC).", "def2-TZVPD single points in PySCF, in four functionals in SMD water, and in ωB97M-V also in C-PCM and a vacuum, 11 runs (3 to 27 atoms): 11 to 1,160 s each on 4 vCPUs (AMD EPYC, Intel Xeon).", "vibrations by B3LYP-D4 in C-PCM water, in PySCF, 7 runs (16 to 30 atoms): 158 to 1,430 s each on 16 vCPUs (AMD EPYC, Intel Xeon).", "a search of outer waters by a learned potential (OrbMol-v2, with a cheap continuum), 9 runs (50 to 66 atoms): 699 to 1,597 s each on 32 vCPUs (AMD EPYC, Intel Xeon).", "relaxation with outer waters by B3LYP-D4 in C-PCM water, in PySCF, 8 runs (50 to 63 atoms): 500 to 2,083 s each on 16 vCPUs (AMD EPYC, Intel Xeon).", "def2-TZVPD single points in PySCF, in three functionals in SMD water, 4 runs (58 to 66 atoms): 701 to 1,449 s each on 32 vCPUs (AMD EPYC, Intel Xeon).", "def2-TZVPD single points in PySCF, in three functionals in SMD water, 5 runs (50 to 55 atoms): 931 to 1,220 s each on 16 vCPUs (AMD EPYC).", "vibrations with outer waters by B3LYP-D4 in C-PCM water, in PySCF, 14 runs (50 to 66 atoms): 952 to 3,404 s each on 32 vCPUs (AMD EPYC, Intel Xeon).", "a search by a learned potential (OrbMol-v2, with a cheap continuum), with single points by B3LYP-D4 in C-PCM water in PySCF (33 atoms): 859 s on 16 vCPUs (AMD EPYC).", "a search by a learned potential (OrbMol-v2, with a cheap continuum), with single points and forces by B3LYP-D4 in C-PCM water in PySCF, 2 runs (30 to 33 atoms): 591 to 678 s each on 16 vCPUs (Intel Xeon).", "def2-TZVPD single points in PySCF, in four functionals in SMD water, and in ωB97M-V also in C-PCM and a vacuum, 2 runs (30 atoms): 673 to 842 s each on 8 vCPUs (AMD EPYC).", "relaxation with outer waters by B3LYP-D4 in C-PCM water, in PySCF (66 atoms): 1,232 s on 32 vCPUs (AMD EPYC)."]}